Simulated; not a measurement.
{"formula": "Ta4Nb4Mo3", "space_group": "C2/m", "property": "optical response and colour of a metal", "method": {"name": "r²SCAN", "program": "dft", "known_error": "In our tests on 21 metals, its reflectance near 633 nm missed the measured one by 4 percentage points in the median, but by 19 to 28 in copper, TiN and AuAl₂, and in an earlier test by 38 in VN."}, "notes": ["The spectrum is that of independent particles, without local fields or spin–orbit coupling. The free electrons' damping isn't calculated, but taken as 0.1 eV. The transitions between bands are smeared by 0.1 eV, and their lifetimes, which would smooth peaks and dips, are left out.", "A reflectance is a flat surface's at normal incidence, and the colour is that of its mirror reflection in daylight. They and ε are means over polarisations. The film is free-standing and has that mean ε, and the sunlight is AM1.5G. The sphere is far smaller than the wavelength, and a value for a range is a mean over photon energy.", "The lowest plasmon is taken as the first energy at which ε₁ rises through zero with an ε₂ under 2, or under 5 if that zero is sharp. The strongest peak of energy loss can lie far higher. Over 8 eV ε₁ often grazes zero, so the plasmon can be many eV wide, and another zero could have counted. Its energy hasn't been tested against measurement."], "values": {"unscreened_plasma_energy_of_free_electrons_eV": 5.89, "least_unscreened_plasma_energy_over_polarisations_eV": 5.65, "polarisation_of_plasmon_and_onset": "none, as they are those of the mean ε", "lowest_plasmon_eV": 14.23, "interband_onset_eV": null, "reflectance_percent": {"450 nm": 55, "550 nm": 58, "633 nm": 58, "650 nm": 58}, "permittivity_at_633_nm": {"ε1": -2.6, "ε2": 23}, "interband_ε2": {"0.5 eV": 103, "0.75 eV": 43, "1 eV": 26, "1.25 eV": 20, "1.5 eV": 21, "2 eV": 23, "3 eV": 19, "5 eV": 19}, "plasmonic_quality_−ε1/ε2_at_633_nm": 0.12, "colour_CIELAB": {"L*": 80, "a*": 0, "b*": 2, "C*": 2}, "sunlight_absorbed_by_an_opaque_piece_percent": 32, "daylight_through_a_10_nm_film_percent": 19, "width_of_hyperbolic_range_eV": 0.0, "absorption_of_a_small_sphere_in_water_um2_per_um3": {"400 to 700 nm": 12, "700 to 1350 nm": 4.5}, "mean_interband_ε2_from_800_to_2500_nm": 35}, "structure": {"cell": {"a": 28.879, "b": 4.578, "c": 2.88, "beta": 93.5}, "sites": [["Ta", "4i", 0.0903, 0, 0.7413], ["Ta", "4i", 0.2735, 0, 0.1883], ["Nb", "4i", 0.1803, 0, 0.4319], ["Nb", "4i", 0.4549, 0, 0.6555], ["Mo", "2a", 0, 0, 0], ["Mo", "4i", 0.3648, 0, 0.9074]], "relaxed_in": "r²SCAN", "starting_structure": "a calculated one from the Alexandria database"}, "ground_state": {"method": "r²SCAN", "program": "dft", "energy_above_hull_meV_per_atom": 52, "magnetic_order": "none"}, "notes_on_the_results": {"notes": ["The free electrons' plasma energy is 5.89 eV (6.3 nearly perpendicular to the ab plane, 5.7 at 8° from a and 5.7 along b). The mean ε₁ first rises through zero at 3.92 eV, but with an ε₂ of 16 that is too damped to count as a plasmon. The lowest zero that is sharp, or has little loss, is the plasmon at 14.23 eV.", "Up to 8 eV, the mean ε₂ of the transitions between bands has a local peak of 20 at 4.9 eV. It is already over 1 at 0.3 eV, the lowest energy that is looked at, so no onset is given. A clear window, in which it stays under 1 just above the plasmon, is looked for only where the plasmon lies under 5 eV.", "At 633 nm, depending on the polarisation, the reflectance runs from 55 to 59%, a contrast of 4 points.", "The absorption of a small sphere of it in water has no strong, clear peak between 0.5 and 5 eV, but rises to 28 μm² per μm³ by 5 eV. The sphere's plasmon needs ε₁ near −3.5 and a small ε₂.", "From 3.85 eV to 4.40 eV, ε₁ is negative for one polarisation and positive for another, and that is the widest of several such stretches. But to count as hyperbolic it has to be larger in size than ε₂ in both, and no such range is 0.05 eV wide. Within that stretch it comes nearest at 4.24 eV, where ε is −0.60 + 15i at 38° from c and 0.95 + 17i along b."]}, "run_times": {"this_property": ["r²SCAN single point with independent-particle optics (11 atoms, 320 k-points, 160-point k-mesh for the optics, 188 bands, k·p interpolation between the k-points): 82 s on 16 vCPUs (AMD EPYC)."]}}